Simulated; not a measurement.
{"formula": "Ag5VS4F2", "space_group": "Amm2", "property": "spin–orbit splittings at the band edges", "method": {"name": "r²SCAN with spin–orbit coupling", "program": "dft", "known_error": "In our tests on 11 semiconductors with no atom heavier than tellurium, r²SCAN's split-off energies were typically 5% under the measured ones (in Carrier and Wei, arXiv:cond-mat/0403409), while its gaps are usually too narrow, and its spin splittings have had only one test against measurement (Sakano et al., arXiv:1205.3005)."}, "notes": ["The bands, and so the gap, were made self-consistent with spin–orbit coupling, with no atom moved.", "Coordinates of k are in the reciprocal axes of the conventional cell.", "The remaining notes are on the crystal's structure and ground state.", "r²SCAN puts Cu's and Ag's filled d levels too high, so such a compound's gap is typically 0.6 to 1.1 eV too narrow, and can close."], "structure": {"cell": {"a": 6.913, "b": 11.184, "c": 5.92}, "sites": [["Ag", "2a", 0, 0, 0], ["Ag", "8f", 0.2535, 0.1921, 0.4691], ["V", "2b", 0.5, 0, 0.9067], ["S", "4c", 0.2475, 0, 0.6884], ["S", "4e", 0.5, 0.1558, 0.125], ["F", "4d", 0, 0.186, 0.1928]], "relaxed_in": "r²SCAN", "starting_structure": "a calculated one, made by putting other elements into a structure from the Materials Project or the Crystallography Open Database and relaxing it with the learned potential PET-OMat"}, "values": {"r²SCAN_gap_without_the_coupling_eV": 0.45, "r²SCAN_gap_with_the_coupling_eV": 0.43, "valence_top_at": "near k = (0, 0.83, 0.33)", "conduction_bottom_at": "zone-boundary point k = (0.5, 1, 0)", "valence_spin_splitting_meV": 11, "conduction_spin_splitting_meV": 0, "conduction_spin_splitting_coefficient_α_eV_Å": "under 0.05"}, "ground_state": {"method": "r²SCAN", "program": "dft", "energy_above_hull_meV_per_atom": 197, "magnetic_order": "none"}, "notes_on_the_results": {"notes": ["Without the coupling, neither edge is a threefold level that lies clear of the other bands, so no split-off energy is given.", "Spins at the valence edge: the band's two branches lie 11 meV apart, with their spins along [1 0 0]. The edge is a valley away from the k-points at which time reversal makes them meet, so it has no linear coefficient. Of such points the band comes nearest to the edge at the zone-boundary point k = (0, 0.5, 0.5), 26 meV lower, near which its branches part by 2αk, with α of 0.12 eV Å along [1 0 0], under 0.05 roughly along [0 0 1], and next to nothing at right angles to both.", "Spins at the conduction edge: the band's two branches lie within 1 meV of each other. Near the zone-boundary point k = (0.5, 1, 0) they have no splitting that is linear in k, or one with a coefficient under 0.05 eV Å. The fit gives about 0.030, which is too small to be resolved here."]}, "run_times": {"this_property": ["r²SCAN+SOC single point with band energies (12 atoms, 72 k-points, with a search for the band edges over many further k-points): 39 s on 16 vCPUs (AMD EPYC)."]}}